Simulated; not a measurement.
{"formula": "Tb2CuGe6", "space_group": "Amm2", "property": "orbital make-up of the electronic states", "method": {"name": "r²SCAN, with Löwdin's projections of the states", "program": "our DFT code", "known_error": "In our tests on 61 crystals, our DFT code and VASP agreed within 0.05 eV on a centre and 1 point on a share nine times in ten, but another choice of orbitals often changes a share by 10 to 60% of itself, and typically moves a centre by 0.1 eV, or by 0.3 for an early metal's d and 0.7 for a metal's p."}, "notes": ["Our DFT code projects the states on free atoms' orbitals, made orthogonal by Löwdin's method, and our own script averages over energy, so counts and shares are approximate.", "A shell's centre is the mean energy of the middle 80% of its filled states, over all its element's atoms, and its marks are the means around their 10% and 90% points. Its count includes its share of the bonds, so a formally empty shell has one too.", "Energies are from the Fermi level, and states are counted down to −12 eV, or −17 for Tb 5d, Ge 4s and Ge 4p. A shell may have gaps between its marks, so its centre is a mean and needn't be a level. Weight in a distant band can pull a mark far out, and the centre too.", "Densities of states are of both spins, and are converged to about 5%, except beside narrow peaks and in dips. Those at the Fermi level are averaged over about 0.1 eV, so beside a steep edge they take in its tail.", "The rest of the states lies in shells that aren't named, such as most elements' outer s, or in no orbital, as between the atoms. Most metals' empty p shells aren't projected on, so their neighbours' counts and shares take in part of that weight.", "The d shell of Tb is wide enough to take in part of the neighbours' states, so its weight in the filled states and at the Fermi level can be too high.", "The remaining notes are on the crystal's structure and ground state.", "Tb is calculated as trivalent, with its 4f electrons held in the core, so their moment and levels are left out. Its PAW file is pslibrary's, regenerated with an added f projector that was set by agreement with VASP."], "structure": {"cell": {"a": 4.086, "b": 4.013, "c": 21.344}, "sites": [["Tb", "2a", 0, 0, 0], ["Tb", "2a", 0, 0, 0.3339], ["Cu", "2b", 0.5, 0, 0.5556], ["Ge", "2a", 0, 0, 0.6148], ["Ge", "2a", 0, 0, 0.73], ["Ge", "2b", 0.5, 0, 0.1154], ["Ge", "2b", 0.5, 0, 0.2309], ["Ge", "2b", 0.5, 0, 0.4473], ["Ge", "2b", 0.5, 0, 0.8764]], "relaxed_in": "r²SCAN", "starting_structure": "a calculated one from the Materials Project"}, "values": {"filled_shells": {"Tb 5d": {"electrons_per_atom": 2.3, "centre_eV": -2.93, "lower_mark_eV": -8.6, "upper_mark_eV": -0.6}, "Cu 3d": {"electrons_per_atom": 9.7, "centre_eV": -4.41, "lower_mark_eV": -5.4, "upper_mark_eV": -3.0}, "Ge 4s": {"electrons_per_atom": 1.4, "centre_eV": -8.83, "lower_mark_eV": -11.7, "upper_mark_eV": -3.9}, "Ge 4p": {"electrons_per_atom": 2.7, "centre_eV": -3.52, "lower_mark_eV": -8.5, "upper_mark_eV": -1.1}}, "states_at_the_fermi_level_per_eV_per_atom": 0.21, "mean_states_per_eV_per_atom_in_ranges_from_the_fermi_level": {"−1.5 to 0 eV": 0.33, "−0.3 to 0 eV": 0.24, "0 to 0.3 eV": 0.19, "0 to 1.5 eV": 0.32}, "shares_at_the_fermi_level_percent": {"Ge 4p": 54, "Tb 5d": 31, "Ge 4s": 8, "Cu 3d": 4, "the rest": 4}, "states_at_the_fermi_level_per_eV_per_atom_of_its_element": {"Tb 5d": 0.29, "Cu 3d": 0.066, "Ge 4s": 0.024, "Ge 4p": 0.17}}, "ground_state": {"method": "r²SCAN", "program": "our DFT code", "energy_above_hull_meV_per_atom": 56, "magnetic_order_without_4f_moments": "none"}, "notes_on_the_results": {"notes": ["Within 1.5 eV of the Fermi level the density of states, per eV and atom and averaged over about 0.1 eV, is highest (0.54) at the lower end of that range. Within 1.5 eV of the Fermi level it is lowest (0.19) at +0.15 eV."]}, "run_times": {"this_property": ["Our DFT code, r²SCAN single point with density of states (9 atoms, 9×9×9 k-mesh, 4,624-point k-mesh for the density of states): 3.0 min on 16 vCPUs (AMD EPYC)."]}}